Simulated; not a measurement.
{"formula": "Hf3Mn2Fe7", "space_group": "R-3m", "property": "magnetic ground state among collinear orders", "method": {"name": "r²SCAN", "program": "dft", "known_error": "On metals of V to Ni other than oxides and halides in our tests, it told rightly whether a magnet has a net moment or is an antiferromagnet in 82 of 96, made strong magnets' net moments 14% too large on average, and gave moments to 13 of 22 that have no magnetic order. Its competing phases and elements may have used any of our builds. Put on one zero, their energies agreed within 0.13 meV per atom in nine of ten, but about one magnetic run in fifty ended in another state."}, "notes": ["The moments are spins alone, and a site's is that within a sphere whose radius is about 0.4 of its atom's shortest bond.", "A label such as Hf2 counts that element's sites, in the structure's order.", "The values with spin–orbit coupling rest on a further run, with no atom moved and the spins started along c. All the others leave it out.", "r²SCAN puts the magnetic metals Cr, Fe and Co too low in energy beside many of their compounds, so one that has been made can seem unstable, most of all where that element is among its competing phases.", "Plain r²SCAN's moments in the antiferromagnetic metals that we tested were about right where the measured ones are large, but 1 to 2 μB too high where those are about 2 μB or less. Plain r²SCAN also gives moments, small or large, to many metals that have no magnetic order."], "caution": "Some of these results are doubtful; see the notes after them.", "values": {"magnetic_order": "antiferromagnetic", "kind_of_order_is_decided_in_this_method": true, "net_moment_μB_per_formula_unit": 0.0, "site_moments_μB": {"Hf2": [0.49, -0.49], "Mn": [3.09, -3.09], "Fe1": [2.48, -2.48], "Fe2": [2.39, -2.39]}, "with_spin_orbit": {"sizes_of_spin_moments_μB": {"Hf": {"from": 0.0, "to": 0.48}, "Mn": 3.08, "Fe": 2.39}}, "without_it_on_the_same_k_points": {"sizes_of_spin_moments_μB": {"Hf": {"from": 0.0, "to": 0.49}, "Mn": 3.08, "Fe": 2.4}}, "list_of_orders": [{"order": "the ground state's order (spins opposed in none of the Fe1–Fe2 pairs at 2.44 Å, none of the Fe2–Mn pairs at 2.51 Å and all at 2.53 Å)", "energy_meV_per_magnetic_atom": -12.9}, {"order": "parallel spins on Mn, Fe1 and Fe2 with Hf1 and Hf2 opposed", "energy_meV_per_magnetic_atom": 0}, {"order": "spins opposed in none of the Fe1–Fe2 pairs at 2.44 Å, half of the Fe2–Mn pairs at 2.51 Å and half at 2.53 Å", "energy_meV_per_magnetic_atom": 8.1}, {"order": "Fe opposed to Mn (spins opposed in none of the Fe1–Fe2 pairs at 2.44 Å, all of the Fe2–Mn pairs at 2.51 Å and all at 2.53 Å)", "energy_meV_per_magnetic_atom": 34}, {"order": "spins opposed in all of the Fe1–Fe2 pairs at 2.44 Å, all of the Fe2–Mn pairs at 2.51 Å and all at 2.53 Å", "energy_meV_per_magnetic_atom": 190}]}, "structure": {"cell": {"a": 4.93, "c": 24.204}, "sites": [["Hf", "3a", 0, 0, 0], ["Hf", "6c", 0, 0, 0.1417], ["Mn", "6c", 0, 0, 0.334], ["Fe", "3b", 0, 0, 0.5], ["Fe", "18h", 0.1636, 0.8364, 0.2481]], "relaxed_in": "r²SCAN", "starting_structure": "a calculated one from the Alexandria database"}, "ground_state": {"method": "r²SCAN", "program": "dft", "energy_above_hull_meV_per_atom": 91}, "notes_on_the_results": {"notes": ["By their coarse meshes of k-points, the list's energies can be several meV off.", "Spins are parallel out to 2.45 Å, and opposed in half of the Fe2–Mn pairs at 2.51 Å and in none of the Fe2–Fe2 pairs at 2.51 Å.", "This is the lowest state found from 50 collinear starts. The list's distances and energies, per Mn or Fe atom, are from rougher runs with fewer k-points, on the structure relaxed from parallel spins. With the two compared states relaxed and with the full k-points, this state lies 15.4 meV per Mn or Fe atom below the state whose large Mn and Fe spins are parallel. The list leaves out further states, from +11.5 up."]}}